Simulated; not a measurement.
{"formula": "Mg4In3Bi2", "space_group": "P-1", "property": "relaxed structure and formation energy", "method": {"name": "r²SCAN+rVV10", "program": "our DFT code"}, "notes": ["The values with spin–orbit coupling rest on a further run, with no atom moved. All the others leave it out. In our tests on six compounds, our DFT code and VASP differed by 0.01 eV per atom on average in the coupling's effect on the formation energy.", "The hull is built from a list of measured and predicted phases of these elements, in the same method. Most of those were relaxed by a learned potential and then loosely by DFT, which in a few left the potential's cell as it was.", "Without spin–orbit coupling, which lowers free atoms of Tl, Pb, Bi and Po, the cohesive energy is too high.", "The states at the Fermi level are averaged over about 0.1 eV.", "A label such as Mg1 counts that element's sites, in the structure's order.", "The crystal's structure is within 0.1 Å of space group C2/m.", "The formation energy is relative to hcp Mg, fcc In and rhombohedral Bi.", "Our list of phases has no other structure of this formula, so none was compared."], "values": {"formation_energy_eV_per_atom": -0.082, "energy_above_hull_meV_per_atom": 127, "cohesive_energy_eV_per_atom": 2.34, "band_gap_eV": 0.0, "states_at_fermi_level_per_eV_per_atom": 0.39, "unenhanced_sommerfeld_coefficient_mJ_per_K2_per_mol_of_atoms": 0.92, "density_g_per_cm3": 6.38, "volume_Å3_per_atom": 24.85, "magnetic_order": "none", "formation_energy_with_spin_orbit_eV_per_atom": -0.071, "band_gap_with_spin_orbit_eV": 0.0, "states_at_fermi_level_with_spin_orbit_per_eV_per_atom": 0.38, "dimensions_of_bonding": 3, "is_polar": false, "nearest_neighbours_Å": {"Mg–Bi": 3.06, "Mg–In": 3.09, "In–In": 3.15}, "neighbours": {"Mg1": "6 In at 3.16 to 3.37 Å, 3 Bi (1 at 3.23, 1 at 3.25 and 1 at 3.33 Å) and 3 Mg (1 at 3.32, 1 at 3.39 and 1 at 3.40 Å) [cuboctahedron]", "Mg2": "4 Bi (2 at 3.06, 1 at 3.19 and 1 at 3.24 Å), 4 In at 3.09 to 3.40 Å and 4 Mg at 3.39 to 3.55 Å", "In1": "8 Mg at 3.09 to 3.40 Å and 4 Bi (2 at 3.34 and 2 at 3.35 Å) [cuboctahedron]", "In2": "3 In (1 at 3.15, 1 at 3.16 and 1 at 3.21 Å), 6 Mg at 3.16 to 3.35 Å and 3 Bi (1 at 3.51 and 2 at 3.53 Å) [cuboctahedron]", "Bi": "7 Mg at 3.06 to 3.33 Å and 5 In at 3.34 to 3.53 Å [cuboctahedron]"}, "lowest_mixture_of_other_formulas": [{"formula": "Mg3Bi2", "space_group": "P-3m1", "share_of_atoms": 0.556, "formation_energy_eV_per_atom": -0.31, "structure_is_from": "the Materials Project"}, {"formula": "Mg2In5", "space_group": "P4/mbm", "share_of_atoms": 0.377, "formation_energy_eV_per_atom": -0.093, "structure_is_by_analogy": true}, {"formula": "MgIn19", "space_group": "P4/mmm", "share_of_atoms": 0.067, "formation_energy_eV_per_atom": -0.017, "structure_is_by_analogy": true}], "energy_above_that_mixture_meV_per_atom": 127}, "structure": {"cell": {"a": 4.566, "b": 5.448, "c": 10.06, "alpha": 80.71, "beta": 89.79, "gamma": 65.2}, "sites": [["Mg", "2i", 0.0079, 0.9844, 0.3366], ["Mg", "2i", 0.3441, 0.3118, 0.1154], ["In", "1a", 0, 0, 0], ["In", "2i", 0.3365, 0.3257, 0.4475], ["Bi", "2i", 0.326, 0.3498, 0.7956]], "relaxed_in": "r²SCAN+rVV10", "before_relaxation": {"source": "a calculated one from the Alexandria database", "space_group": "P-1", "cell": {"a": 4.878, "b": 5.44, "c": 9.989, "alpha": 82.08, "beta": 89.5, "gamma": 63.67}, "sites": [["Mg", "2i", 0.0093, 0.9842, 0.3374], ["Mg", "2i", 0.3493, 0.3058, 0.1189], ["In", "1a", 0, 0, 0], ["In", "2i", 0.3381, 0.3258, 0.4501], ["Bi", "2i", 0.3203, 0.3587, 0.7986]]}}, "notes_on_the_results": {"notes": ["DFT reaches this structure both by itself and after a learned potential has taken the relaxation's first steps. No distortion of lower symmetry was looked for, except any that an order of spins or orbitals brings, so the crystal may be unstable against one.", "No moments survive from a start with parallel spins."], "on_the_method": {"known_error": "On compounds with a large volume per atom in our tests, it missed measured formation enthalpies by 0.06 eV per atom and volumes by 1.7% on average. Its competing phases and elements may have used any of our builds. Put on one zero, their energies agreed within 0.13 meV per atom in nine of ten, but about one magnetic run in fifty ended in another state."}}, "run_times": {"relaxation_and_ground_state": ["The learned potential PET-MAD, first guess at the structure, which DFT may not use (9 atoms): 14 s on 4 vCPUs (Intel Xeon).", "Our DFT code, r²SCAN+rVV10 single point, 2 runs (9 atoms, 40 k-points, spin-polarised): 20 s each on 4 vCPUs (Intel Xeon).", "Our DFT code, r²SCAN+rVV10 single point, 2 runs (9 atoms, 168 k-points, light settings): 8 s and 10 s (spin-polarised) on 16 vCPUs (AMD EPYC).", "Our DFT code, r²SCAN+rVV10 relaxation, 6 runs (9 atoms): from 7 s (72 k-points, 2 steps) to 36 s (196 k-points, 9 steps) on 16 vCPUs, summing to 2.4 min.", "Our DFT code, r²SCAN+rVV10 single point with band energies (9 atoms, 224 k-points, bands at 562 k-points): 18 s on 16 vCPUs (AMD EPYC).", "Our DFT code, r²SCAN+rVV10 single point with density of states (9 atoms, 112 k-points, 896-point k-mesh for the density of states): 11 s on 16 vCPUs (AMD EPYC).", "Our DFT code, r²SCAN+rVV10+SOC single point with density of states (9 atoms, 112 k-points, 896-point k-mesh for the density of states): 54 s on 16 vCPUs (AMD EPYC).", "Together these used 68 vCPU-minutes."]}}